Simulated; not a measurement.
{"formula": "NaGdPo2", "space_group": "R-3m", "property": "Mössbauer parameters", "of": {"nucleus": "155Gd"}, "method": {"name": "r²SCAN+rVV10", "program": "dft", "known_error": "In our tests its isomer shifts missed 17 measured ones by 0.02 mm/s on average, of a range of 0.7."}, "notes": ["The parameters are for atoms at rest. Velocities are for the γ ray of 86.5 keV. The coupling is eQVzz, for the ground level's tabulated quadrupole moment Q of +1270 mb (Stone, IAEA, INDC(NDS)-0833, 2021).", "The isomer shift is against a source in SmPd₃, from the density at the nucleus by a straight line that is fitted to the measured shifts of 17 sites. Thirteen of those sites are in closely related silicides, and none is in an oxide. In our tests on three metals, Vzz was 0.4 to 1.6 times the measured one.", "Spin–orbit coupling is left out, which can move the gradients at and beside Gd and Po. In our tests it moved some heavy elements' by next to nothing, and Bi's in Bi₂Se₃ by over half.", "The gradients are those of the magnetic state, whose order, uneven filling of the orbitals or slight distortion can give a site a gradient or an asymmetry that the structure's symmetry forbids.", "The remaining notes are on the crystal's structure and ground state.", "Nearly all the compounds of Po from which the hull is built are copies of like elements' compounds, so a missing competing phase is likelier than usual.", "Without spin–orbit coupling, the gap in r²SCAN+rVV10 of a compound of Pb, Bi or Po can be far wider than the real one, as it is in PbTe and Bi₂Te₃.", "With spin–orbit coupling a gap in r²SCAN+rVV10 is usually too narrow, so it needn't be nearer the real one than the gap without.", "r²SCAN+rVV10 can choose the wrong magnetic order, or give one to a crystal that really has none."], "structure": {"cell": {"a": 4.53, "c": 22.839}, "sites": [["Na", "3a", 0, 0, 0], ["Gd", "3b", 0, 0, 0.5], ["Po", "6c", 0, 0, 0.2467]], "relaxed_in": "r²SCAN+rVV10", "starting_structure": "a guess, made by putting other elements into another crystal's structure, with its cell estimated from like compounds, by learned potentials and a fit to DFT's volumes"}, "values": {"sites": {"Gd": {"isomer_shift_mm_per_s": 0.54, "quadrupole_coupling_mm_per_s": -0.17, "Vzz_1e21_V_per_m2": -0.38, "asymmetry": 0.17, "Vzz_axis": "along c"}}}, "ground_state": {"method": "r²SCAN+rVV10", "program": "dft", "energy_above_hull_meV_per_atom": 0, "magnetic_order": "antiferromagnetic"}, "notes_on_the_results": {"notes": ["No hyperfine field is given, since in our tests at Eu and Gd its contact part was 3 to 8 times the whole measured field."]}, "run_times": {"this_property": ["r²SCAN+rVV10 single point with electric field gradients (8 atoms, 128 k-points, spin-polarised): 30 s on 16 vCPUs (Intel Xeon)."]}}